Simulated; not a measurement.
{"title": "On α-AlF₃(01-12) with one added AlF₃ unit, one Al atom takes 3 C₂H₅ in exchange for the surface's halide", "sort": "ligand exchange", "process": "A model of a step in thermal atomic layer etching. Materials and reagents are varied systematically, so this pair needn't be a known or workable etch.", "surface": "α-AlF₃(01-12) with one added AlF₃ unit. The reacting atom is the added Al. It starts with 5 F as neighbours, of which 1 F is terminal.", "notation": "Each energy is that of its equation's right side less the left, so it's negative where energy is released. What isn't in square brackets is a gas.", "series": [{"series": "On fluorides and fluorinated surfaces, a metal atom takes 3 C₂H₅ in exchange for the surface's halide", "what_changes": "the surface", "here": "α-AlF₃(01-12) with one added AlF₃ unit"}, {"series": "On surfaces of AlF₃, a metal atom takes 3 C₂H₅ in exchange for the surface's halide", "what_changes": "the face or the site", "here": "α-AlF₃(01-12) with one added AlF₃ unit"}, {"series": "On α-AlF₃(01-12) with one added AlF₃ unit, one Al atom takes 3 of an anionic ligand in exchange for the surface's halide", "what_changes": "the ligand", "here": "C₂H₅"}, {"series": "On α-AlF₃(01-12) with one added AlF₃ unit, one Al atom takes one C₂H₅ after another", "what_changes": "their number", "here": 3}, {"series": "On fluorides and fluorinated surfaces, a metal atom takes as many C₂H₅ as its valence", "what_changes": "the surface", "here": "α-AlF₃(01-12) with one added AlF₃ unit"}], "method": {"slab": "The slab was cut from the crystal, at r²SCAN+rVV10's lattice, as a stoichiometric and nonpolar one whose ending the learned potential PET-MAD chose. Both its sides were relaxed in r²SCAN+rVV10 before its lowest atoms were held. One formula unit was then put on top, in the lowest place that the potential found, as a model of a rough surface. For this record DFT relaxed all but the 56 held atoms of the slab's 196 (Al₄₉F₁₄₇), in a periodic cell of 13.87 by 13.87 Å at 88° (1.92 nm²) that is 32.5 Å high.", "dft": "Plane-wave PAW DFT in our DFT code, with a cutoff of 570 eV (around which the plane waves fade out), the Γ point alone, Gaussian smearing of 0.02 eV and a dipole correction. Each gas is one molecule in a box, at the same cutoff. Structures were converged on r²SCAN+rVV10's own forces, to 0.03 eV/Å unless a doubt says otherwise, by our optimiser, in which a learned potential only chooses the next point. Each energy is then a single point with a search for lower electronic states, magnetic ones included. The values in HSE06-D3(BJ), rev-vdW-DF2, RPBE and ωB97M-V are such single points on r²SCAN+rVV10's structures, and not those methods' own minima or saddles. RPBE has no dispersion term, so can put a state that dispersion binds, as it does a large adsorbed molecule, far too high.", "search": "Each changed surface was searched with the potential PET-MAD-S 1.6, learned from r²SCAN without spin, with D3(BJ) added, in 432 to 480 relaxations from random starts, short hot dynamics, ligands placed anew and hops of anions. Only forms in which every ligand is whole and bonded to the reacting atom, and no other metal atom has moved by over 1.6 Å, were counted. Those counts include a deeper search, from new starts and with more moves of anions, for the surface with 2 C₂H₅ on its Al atom and 2 F fewer, the surface with 3 C₂H₅ on its Al atom and 3 F fewer and the surface without its Al atom and 3 F. The vacancy was also searched without the limit on moves, which gained 0.1 eV at most. Molecules' shapes and spins were searched with the learned potential OrbMol-v2. DFT relaxed the lowest one or few of each, and its own lowest is given. A lower form may exist.", "crystal": "The bulk crystal is AlF₃ in the space group R-3c, relaxed in r²SCAN+rVV10, with a 5×5×5 mesh of k-points."}, "known_errors": ["This sort missed our check against the temperatures at which chlorosilanes and TiCl₄ begin to etch fluoride powders, which tests only an order. Over 17 cases, the energy of an atom's whole removal from one flat face in r²SCAN+rVV10 put 28 of 38 like pairs (74%) in the measured order, where the mark was 75% and chance gives 50%. Those cases rest on seven slabs, and no other ligand or sort of surface was tested.", "A search with twice the effort and another seed led DFT to a form of one of the changed surfaces over 0.1 eV lower in 11 of 46 repeated cases (by up to 1.33 eV). Those repeats were made without any deeper search. On halides, slabs with 1.5 to 2.1 times the atoms changed 12 cases' energies by 0.076 eV on average (2.1% of their mean size), and by at most 0.22. VASP, on the same structures and where it found the same total moments, changed 26 cases' energies by 0.035 eV on average (1.3% of their mean size), and by at most 0.18. A finer k-mesh changed 24 cases' energies by 0.007 eV on average (0.2% of their mean size), and by at most 0.08.", "With two or more ligands on the atom, one search alone can miss a far lower form. ", "Molecules and crystals passed our check of the changes between like cases, against measured or tabulated enthalpies, which include the vibrations that these energies lack. r²SCAN+rVV10's mean errors, with their shares of the enthalpies' mean size, were 0.17 eV (5%) for 19 sublimations of halides, 0.10 eV (9%) for 13 gaseous dimers and adducts, 0.31 eV (33%) for 9 gas reactions that each exchange two to four F for Cl (half of it from InF₃ alone) and 0.33 eV (35%) for 4 reactions that form gaseous acetylacetonates. In the first two groups its values mostly lie above the enthalpies. On r²SCAN+rVV10's structures the four shares were 4, 8, 50 and 52% in HSE06-D3(BJ); 11, 10, 39 and 46% in rev-vdW-DF2; 43, 42, 41 and 53% in RPBE; 4, 5, 35 and 24% in ωB97M-V.", "Energies are electronic ones, extrapolated to no smearing, with no zero-point, thermal or entropy terms and no spin–orbit coupling. They hold for this slab and coverage, and the slab's size wasn't varied for this case.", "These are differences between minima. No barrier was calculated, nor any decomposition of the ligands, and each gas is the one written molecule, though some would condense or form larger ones."], "values": [{"quantity": "energy to take up the last ligand from its acid", "definition": "[the surface with 2 C₂H₅ on its Al atom and 2 F fewer] + C₂H₆ → [the surface with 3 C₂H₅ on its Al atom and 3 F fewer] + HF", "eV": {"r²SCAN+rVV10": 3.04, "HSE06-D3(BJ)": 2.83, "rev-vdW-DF2": 2.85, "RPBE": 3.06, "ωB97M-V": 2.95}, "agreement": "The 4 methods with dispersion agree on the sign, and span 0.21 eV, or 7% of r²SCAN+rVV10's value. RPBE, without dispersion, has the same sign as r²SCAN+rVV10."}, {"quantity": "energy for the atom to leave with its ligands", "definition": "[the surface with 3 C₂H₅ on its Al atom and 3 F fewer] → [the surface without its Al atom and 3 F] + Al(C₂H₅)₃", "eV": {"r²SCAN+rVV10": 2.32, "HSE06-D3(BJ)": 2.15, "rev-vdW-DF2": 1.92, "RPBE": 0.38, "ωB97M-V": 2.23}, "agreement": "The 4 methods with dispersion agree on the sign, and span 0.40 eV, or 17% of r²SCAN+rVV10's value. RPBE, without dispersion, has the same sign as r²SCAN+rVV10."}, {"quantity": "energy for the atom to leave as its plain halide", "definition": "[the starting surface] → [the surface without its Al atom and 3 F] + AlF₃", "eV": {"r²SCAN+rVV10": 3.51, "HSE06-D3(BJ)": 3.19, "rev-vdW-DF2": 2.85, "RPBE": 1.82, "ωB97M-V": 3.32}, "agreement": "The 4 methods with dispersion agree on the sign, and span 0.66 eV, or 19% of r²SCAN+rVV10's value. RPBE, without dispersion, has the same sign as r²SCAN+rVV10."}, {"quantity": "energy of the whole removal from this site", "definition": "[the starting surface] + 3 C₂H₆ → [the surface without its Al atom and 3 F] + Al(C₂H₅)₃ + 3 HF", "eV": {"r²SCAN+rVV10": 9.78, "HSE06-D3(BJ)": 9.06, "rev-vdW-DF2": 8.84, "RPBE": 7.81, "ωB97M-V": 9.4}, "agreement": "The 4 methods with dispersion agree on the sign, and span 0.94 eV, or 10% of r²SCAN+rVV10's value. RPBE, without dispersion, has the same sign as r²SCAN+rVV10."}, {"quantity": "energy of the whole removal from the bulk crystal", "definition": "[one Al atom's share of the bulk crystal] + 3 C₂H₆ → Al(C₂H₅)₃ + 3 HF", "eV": {"r²SCAN+rVV10": 9.7, "HSE06-D3(BJ)": 9.01, "rev-vdW-DF2": 8.82, "RPBE": 7.81, "ωB97M-V": 9.33}, "agreement": "The 4 methods with dispersion agree on the sign, and span 0.88 eV, or 9% of r²SCAN+rVV10's value. RPBE, without dispersion, has the same sign as r²SCAN+rVV10."}, {"quantity": "dimerisation energy of the product", "definition": "2 Al(C₂H₅)₃ → (Al(C₂H₅)₃)₂", "eV": {"r²SCAN+rVV10": -1.1, "HSE06-D3(BJ)": -1.04, "rev-vdW-DF2": -0.87, "RPBE": -0.08, "ωB97M-V": -1.0}, "agreement": "The 4 methods with dispersion agree on the sign, and span 0.23 eV, or 21% of r²SCAN+rVV10's value. RPBE, without dispersion, has the same sign as r²SCAN+rVV10."}, {"quantity": "energy to take up the last ligand from another reagent", "definition": "[the surface with 2 C₂H₅ on its Al atom and 2 F fewer] + Zn(C₂H₅)₂ → [the surface with 3 C₂H₅ on its Al atom and 3 F fewer] + ZnF(C₂H₅)", "eV": {"r²SCAN+rVV10": 1.72, "HSE06-D3(BJ)": 1.61, "rev-vdW-DF2": 1.58, "RPBE": 1.78, "ωB97M-V": 1.69}, "agreement": "The 4 methods with dispersion agree on the sign, and span 0.14 eV, or 8% of r²SCAN+rVV10's value. RPBE, without dispersion, has the same sign as r²SCAN+rVV10."}, {"quantity": "energy of the whole removal from this site by that reagent", "definition": "[the starting surface] + 3 Zn(C₂H₅)₂ → [the surface without its Al atom and 3 F] + Al(C₂H₅)₃ + 3 ZnF(C₂H₅)", "eV": {"r²SCAN+rVV10": 5.82, "HSE06-D3(BJ)": 5.41, "rev-vdW-DF2": 5.04, "RPBE": 3.96, "ωB97M-V": 5.61}, "agreement": "The 4 methods with dispersion agree on the sign, and span 0.78 eV, or 13% of r²SCAN+rVV10's value. RPBE, without dispersion, has the same sign as r²SCAN+rVV10."}], "notes": ["In the search for the surface with 2 C₂H₅ on its Al atom and 2 F fewer, the learned potential met a form 0.19 eV below its own lowest, in which a ligand was no longer bonded to the reacting atom, and which DFT didn't calculate. That form was passed over, so the state may be metastable.", "With 2 C₂H₅, the Al atom has moved 2.3 Å from its site.", "In the search for the surface with 3 C₂H₅ on its Al atom and 3 F fewer, DFT met a form 0.83 eV lower in which a ligand was no longer bonded to the reacting atom. That form was passed over, so the state may be metastable.", "With 3 C₂H₅, the Al atom has moved 2.3 Å from its site, and is already partly removed."], "states": {"about": "All of these are r²SCAN+rVV10's, unless a key names another method. An atom's number is its place in the cell, and a bonded neighbour is any atom within about 1.3 times the sum of the covalent radii. A slab's gap and edges are those of the whole thin slab at its k-points, surface states and underside included, so they aren't the material's own. Where a molecule has no bound empty level, its LUMO is a state of its box. The dipole is the whole cell's, and is positive where its positive end is on top. Numbers differ from state to state. Positions are those of the reacting atom, its ligands and their bonded neighbours, or of the atoms around a vacancy, with the vacuum along +z.", "each": [{"state": "the starting surface", "formula": "Al₄₉F₁₄₇", "bonded_neighbours_Å": {"Al193": "F195 1.63, F181 1.83, F196 1.84, F194 1.84, F183 1.85"}, "bonds_that_tie_it_to_the_surface_Å": {"Al193": [1.83, 1.84, 1.84, 1.85]}, "bader_charges_e": {"Al193": 2.64}, "gap_eV": {"r²SCAN+rVV10": 6.67, "HSE06-D3(BJ)": 8.11}, "band_edges_from_the_vacuum_eV": {"r²SCAN+rVV10": {"highest_filled": -9.94, "lowest_empty": -3.27}, "HSE06-D3(BJ)": {"highest_filled": -11.13, "lowest_empty": -3.02}}, "dipole_e_Å": 0.18, "positions_Å": "F181 3.50 0.83 16.38; F183 1.04 3.36 16.57; Al193 2.30 2.06 16.99; F194 1.07 0.82 16.41; F195 2.34 2.02 18.61; F196 3.59 3.25 16.41"}, {"state": "the surface with 2 C₂H₅ on its Al atom and 2 F fewer", "formula": "Al₄₉C₄H₁₀F₁₄₅", "other_starts_relaxed_by_dft_lie_higher_by_eV": [0.12, 0.13], "bonded_neighbours_Å": {"Al193": "F194 1.81, F181 1.85, C195 1.94, C202 1.97"}, "bonds_that_tie_it_to_the_surface_Å": {"Al193": [1.81, 1.85]}, "ligands'_bonds_to_metal_atoms_Å": ["C₂H₅: C195–Al193 1.94", "C₂H₅: C202–Al193 1.97"], "rise_from_its_starting_place_Å": 0.65, "bader_charges_e": {"Al193": 2.45, "C195": -0.71, "C202": -0.7, "sum over the ligands": -1.47}, "gap_eV": {"r²SCAN+rVV10": 3.84, "HSE06-D3(BJ)": 4.72}, "dipole_e_Å": 0.68}, {"state": "the surface with 3 C₂H₅ on its Al atom and 3 F fewer", "formula": "Al₄₉C₆H₁₅F₁₄₄", "other_starts_relaxed_by_dft_lie_higher_by_eV": [0.06, 0.09], "bonded_neighbours_Å": {"Al193": "F181 1.83, C194 1.95, C201 1.96, C208 2.27, H210 2.02"}, "bonds_that_tie_it_to_the_surface_Å": {"Al193": [1.83]}, "ligands'_bonds_to_metal_atoms_Å": ["C₂H₅: C194–Al193 1.95", "C₂H₅: C201–Al193 1.96", "C₂H₅: C208–Al47 2.04, C208–Al193 2.27"], "rise_from_its_starting_place_Å": 1.01, "bader_charges_e": {"Al193": 2.4, "C194": -0.7, "C201": -0.69, "C208": -0.72, "sum over the ligands": -2.22}, "gap_eV": {"r²SCAN+rVV10": 4.12, "HSE06-D3(BJ)": 5.0}, "band_edges_from_the_vacuum_eV": {"r²SCAN+rVV10": {"highest_filled": -6.69, "lowest_empty": -2.57}, "HSE06-D3(BJ)": {"highest_filled": -7.31, "lowest_empty": -2.31}}, "dipole_e_Å": 0.93, "positions_Å": "Al47 0.44 0.35 14.84; F181 3.77 0.64 16.52; Al193 2.88 0.02 17.99; C194 2.92 1.52 19.24; C195 2.87 2.90 18.55; H196 3.83 1.44 19.83; H197 2.10 1.44 19.96; H198 1.95 3.05 17.99; H199 3.71 3.02 17.86; H200 2.94 3.71 19.27; C201 3.58 -1.75 18.47; C202 3.62 -3.01 17.59; H203 4.59 -1.54 18.84; H204 3.02 -2.02 19.38; H205 4.33 -2.86 16.75; H206 2.63 -3.28 17.23; H207 4.02 -3.87 18.12; C208 0.96 0.14 16.80; C209 -0.16 0.07 17.84; H210 1.54 -0.79 16.73; H211 1.53 1.08 16.88; H212 0.19 0.06 18.88; H213 -0.76 -0.83 17.68; H214 -0.83 0.93 17.74"}, {"state": "C₂H₆", "formula": "C₂H₆", "bonded_neighbours_Å": {"H1": "C2 1.09"}, "bader_charges_e": {"H1": -0.02, "C2": 0.06}}, {"state": "HF", "formula": "HF", "bonded_neighbours_Å": {"H1": "F2 0.92"}, "bader_charges_e": {"H1": 0.72, "F2": -0.72}}, {"state": "the surface without its Al atom and 3 F", "formula": "Al₄₈F₁₄₄", "bonded_neighbours_Å": {"F180": "Al35 1.66", "F192": "Al45 1.66", "Al45": "F192 1.66, F173 1.84, F169 1.84, F182 1.85, F174 1.86, F168 1.90", "Al34": "F150 1.73, F173 1.76, F149 1.76, F148 1.76, F152 1.76", "Al47": "F146 1.73, F65 1.75, F169 1.76, F145 1.76, F175 1.76", "F182": "Al16 1.76, Al45 1.85", "Al16": "F101 1.73, F102 1.75, F100 1.76, F182 1.76, F103 1.76"}, "gap_eV": {"r²SCAN+rVV10": 6.76, "HSE06-D3(BJ)": 8.2}, "dipole_e_Å": 0.0, "positions_Å": "Al16 -2.95 3.88 14.53; Al34 3.98 3.88 14.53; Al45 0.55 3.86 14.92; Al47 0.38 0.41 14.53; F180 3.59 0.81 16.50; F182 -1.21 4.09 14.41; F192 0.24 4.27 16.49"}, {"state": "Al(C₂H₅)₃", "formula": "AlC₆H₁₅", "bonded_neighbours_Å": {"Al1": "C9 1.96, C2 1.96, C16 1.96"}, "bader_charges_e": {"Al1": 2.32, "C2": -0.7, "C9": -0.7, "C16": -0.7}, "homo_lumo_gap_eV": {"r²SCAN+rVV10": 5.06, "HSE06-D3(BJ)": 5.73}, "positions_Å": "Al1 8.29 8.97 9.26; C2 8.39 8.06 7.52; C3 7.40 6.91 7.30; H4 9.42 7.70 7.38; H5 8.27 8.81 6.73; H6 6.36 7.25 7.37; H7 7.52 6.13 8.06; H8 7.52 6.43 6.33; C9 7.08 8.30 10.65; C10 7.03 9.12 11.95; H11 7.35 7.26 10.87; H12 6.07 8.22 10.22; H13 6.70 10.14 11.77; H14 8.01 9.19 12.41; H15 6.35 8.68 12.69; C16 9.44 10.52 9.62; C17 10.29 11.02 8.45; H18 10.08 10.27 10.47; H19 8.81 11.34 10.00; H20 10.95 10.24 8.07; H21 10.92 11.87 8.72; H22 9.67 11.34 7.61"}, {"state": "AlF₃", "formula": "AlF₃", "bonded_neighbours_Å": {"Al1": "F4 1.63, F3 1.63, F2 1.63"}, "bader_charges_e": {"Al1": 2.6, "F4": -0.87}}, {"state": "(Al(C₂H₅)₃)₂", "formula": "Al₂C₁₂H₃₀", "other_starts_relaxed_by_dft_lie_higher_by_eV": [0.01], "bonded_neighbours_Å": {"Al1": "C9 1.97, C16 1.97, C2 2.12, C38 2.18", "Al23": "C31 1.97, C24 1.97, C38 2.12, C2 2.18"}, "bader_charges_e": {"Al1": 2.37, "Al23": 2.37, "C38": -0.84}}, {"state": "Zn(C₂H₅)₂", "formula": "ZnC₄H₁₀", "bonded_neighbours_Å": {"Zn1": "C2 1.93, C9 1.93"}, "bader_charges_e": {"Zn1": 0.78, "C9": -0.31}}, {"state": "ZnF(C₂H₅)", "formula": "ZnC₂H₅F", "bonded_neighbours_Å": {"Zn1": "F2 1.74, C3 1.90"}, "bader_charges_e": {"Zn1": 0.99, "F2": -0.72, "C3": -0.27}}]}, "run_times": ["r²SCAN+rVV10 relaxation in our DFT code, with the learned potential PET-MAD choosing the steps, 10 runs (192 to 214 atoms): 95 to 561 s each on 16 vCPUs (AMD EPYC, Intel Xeon).", "r²SCAN+rVV10 single point in our DFT code, with a search for lower electronic states, 10 runs (192 to 214 atoms): 101 to 411 s each on 16 vCPUs (AMD EPYC, Intel Xeon).", "search for low forms with the learned potential PET-MAD and D3(BJ), 9 runs (192 to 214 atoms): 1,867 to 7,269 s each on 16 vCPUs (AMD EPYC, Intel Xeon).", "search for low forms with the learned potential PET-MAD and D3(BJ) (196 atoms): 4,768 s on 32 vCPUs (AMD EPYC).", "rev-vdW-DF2 single point in our DFT code, with a search for lower electronic states, 5 runs (192 to 214 atoms): 75 to 231 s each on 16 vCPUs (AMD EPYC, Intel Xeon).", "RPBE single point in our DFT code, with a search for lower electronic states, 5 runs (192 to 214 atoms): 63 to 136 s each on 16 vCPUs (AMD EPYC, Intel Xeon).", "HSE06-D3(BJ) single point in our DFT code, with a search for lower electronic states (196 atoms): 17 s on one H200.", "ωB97M-V single point in our DFT code, with a search for lower electronic states (196 atoms): 52 s on one H200.", "HSE06-D3(BJ) single point in our DFT code, with a search for lower electronic states, 3 runs (192 to 208 atoms): 418 to 772 s each on 16 vCPUs (AMD EPYC).", "a run of our DFT code that needed more memory (208 atoms): 1,194 s on 16 vCPUs (Intel Xeon 6975P-C).", "ωB97M-V single point in our DFT code, with a search for lower electronic states (208 atoms): 1,415 s on 32 vCPUs (AMD EPYC).", "HSE06-D3(BJ) single point in our DFT code, with a search for lower electronic states (214 atoms): 24 s on one H100.", "ωB97M-V single point in our DFT code, with a search for lower electronic states (214 atoms): 55 s on one H100.", "search for a molecule's low forms with the learned potential OrbMol-v2, 7 runs (2 to 43 atoms): 11 to 380 s each on 8 vCPUs (AMD EPYC, Intel Xeon).", "r²SCAN+rVV10 relaxation of a molecule in our DFT code, with the learned potential OrbMol-v2 choosing the steps, 8 runs (2 to 44 atoms): 12 to 181 s each on 16 vCPUs (AMD EPYC, Intel Xeon).", "r²SCAN+rVV10 single point of a molecule in our DFT code, with a search for lower electronic states, 6 runs (2 to 22 atoms): 29 to 109 s each on 8 vCPUs (AMD EPYC).", "rev-vdW-DF2 single point of a molecule in our DFT code, with a search for lower electronic states, 6 runs (2 to 22 atoms): 18 to 58 s each on 8 vCPUs (AMD EPYC).", "RPBE single point of a molecule in our DFT code, with a search for lower electronic states, 6 runs (2 to 22 atoms): 9 to 29 s each on 8 vCPUs (AMD EPYC).", "HSE06-D3(BJ) single point of a molecule in our DFT code, with a search for lower electronic states, 3 runs (2 to 8 atoms): 19 to 24 s each on 8 vCPUs (AMD EPYC).", "ωB97M-V single point of a molecule in our DFT code, with a search for lower electronic states, 3 runs (2 to 8 atoms): 63 to 66 s each on 8 vCPUs (AMD EPYC).", "ωB97M-V single point in our DFT code, with a search for lower electronic states, 2 runs (192 atoms): 1,727 to 2,219 s each on 16 vCPUs (AMD EPYC).", "HSE06-D3(BJ) single point of a molecule in our DFT code, with a search for lower electronic states, 3 runs (9 to 22 atoms): 10 to 13 s each on one H200.", "ωB97M-V single point of a molecule in our DFT code, with a search for lower electronic states, 3 runs (9 to 22 atoms): 15 to 29 s each on one H200.", "r²SCAN+rVV10 single point of a molecule in our DFT code, with a search for lower electronic states, 2 runs (44 atoms): 118 to 167 s each on 16 vCPUs (AMD EPYC 9755, Intel Xeon).", "rev-vdW-DF2 single point of a molecule in our DFT code, with a search for lower electronic states (44 atoms): 42 s on 16 vCPUs (AMD EPYC).", "RPBE single point of a molecule in our DFT code, with a search for lower electronic states (44 atoms): 27 s on 16 vCPUs (Intel Xeon).", "HSE06-D3(BJ) single point of a molecule in our DFT code, with a search for lower electronic states (44 atoms): 202 s on 16 vCPUs (AMD EPYC 9755).", "ωB97M-V single point of a molecule in our DFT code, with a search for lower electronic states (44 atoms): 471 s on 16 vCPUs (AMD EPYC 9755).", "r²SCAN+rVV10 single point of the bulk crystal in our DFT code, with a search for lower electronic states (8 atoms): 4 s on 16 vCPUs (AMD EPYC).", "rev-vdW-DF2 single point of the bulk crystal in our DFT code, with a search for lower electronic states (8 atoms): 4 s on 16 vCPUs (AMD EPYC).", "RPBE single point of the bulk crystal in our DFT code, with a search for lower electronic states (8 atoms): 3 s on 16 vCPUs (AMD EPYC).", "HSE06-D3(BJ) single point of the bulk crystal in our DFT code, with a search for lower electronic states (8 atoms): 42 s on 16 vCPUs (AMD EPYC).", "ωB97M-V single point of the bulk crystal in our DFT code, with a search for lower electronic states (8 atoms): 23 s on one H200."]}